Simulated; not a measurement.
{"formula": "K4PtP2S8", "space_group": "P-1", "property": "refractive index and optical absorption", "method": {"name": "r²SCAN+rVV10 by independent particles, moved to HSE06's gap, without excitons, local fields, phonons or spin–orbit coupling", "program": "dft", "known_error": "In our tests on 54 crystals with direct gaps over 1.2 eV, it missed the refractive index measured below the gap by 3% on average, while Abbe numbers were about a quarter too high, and absorption near the edge was often only half the measured."}, "notes": ["If p, d or f levels of Pt form a band edge, spin–orbit coupling mixes them, which can brighten a weak or forbidden transition, though not one that parity forbids, and can shrink the spread between polarisations.", "The onsets share the error of HSE06's gap. In our tests on nine compounds of Pd, Pt or Ir without moments, none an oxide, fluoride or chloride, HSE06 missed the measured gap by 0.3 eV on average, either way.", "Coordinates of k are in the reciprocal axes of the conventional cell.", "The remaining notes are on the crystal's structure and ground state.", "The gap in r²SCAN+rVV10 is typically 20 to 30% too narrow, by our tests."], "values": {"refractive_index_at_long_wavelengths": 2.07, "electronic_permittivity": 4.28, "refractive_index_at_589_nm": 2.14, "refractive_index_at_589_nm_by_polarisation": {"at 38° from a": 2.05, "at 47° from b": 2.07, "at 40° from c": 2.3}, "birefringence_at_long_wavelengths": 0.207, "birefringence_at_589_nm": 0.242, "abbe_number": 19, "onset_of_direct_absorption_at_1_per_μm_eV": 3.39, "onset_above_band_gap_eV": 0.18, "onset_of_direct_absorption_at_10_per_μm_eV": 4.06, "direct_absorption_at_589_nm_per_μm": 0, "efficiency_of_an_ideal_solar_cell_0.5_μm_thick_by_direct_absorption_percent": 1.4}, "structure": {"cell": {"a": 6.313, "b": 6.849, "c": 8.941, "alpha": 88.36, "beta": 82.43, "gamma": 84.55}, "sites": [["K", "2i", 0.2486, 0.7849, 0.5294], ["K", "2i", 0.2877, 0.3324, 0.1406], ["Pt", "1a", 0, 0, 0], ["P", "2i", 0.1762, 0.2707, 0.7352], ["S", "2i", 0.1355, 0.8064, 0.1915], ["S", "2i", 0.2446, 0.2618, 0.5084], ["S", "2i", 0.2263, 0.5285, 0.8192], ["S", "2i", 0.3268, 0.0357, 0.8488]], "relaxed_in": "r²SCAN+rVV10", "starting_structure": "a guess, made by putting other elements into another crystal's structure, and relaxing or resizing it with learned potentials"}, "ground_state": {"method": "r²SCAN+rVV10", "program": "dft", "energy_above_hull_meV_per_atom": 0, "magnetic_order": "none"}, "notes_on_the_results": {"notes": ["Every transition is moved up by 0.91 eV, which makes the least direct gap 3.21 eV, as in HSE06. That is also its band gap.", "The transition across r²SCAN+rVV10's least direct gap, at the zone-boundary point k = (0.5, 0, 0), is forbidden or nearly so: its Kane energy 2|p|²/m is under 0.01 eV. The first transition at that point whose mean Kane energy is 1 eV or more lies 1.50 eV higher.", "Some polarisation reaches 1 per μm at 3.34 eV, and at 3.48 eV all of them do, a spread of 0.14 eV. The first polarisation lies at 9° from a and the last at 28° from b, 82° apart.", "Up to 10 eV, the mean ε₂, smoothed by 0.1 eV, has 5 peaks, of which the lowest in energy and the most prominent are 0.31 at 3.5 eV, 4.4 at 5.0 eV, 5.6 at 6.3 eV and 5.9 at 9.3 eV."]}, "run_times": {"this_property": ["HSE06 single point with band energies (15 atoms, 30 k-points, bands at 9 k-points): 29 s on 16 vCPUs (Intel Xeon).", "r²SCAN+rVV10 single point with independent-particle optics (15 atoms, 48 k-points, 12-point k-mesh for the optics, 131 bands, k·p interpolation between the k-points): 46 s on 16 vCPUs (Intel Xeon).", "r²SCAN+rVV10 single point with independent-particle optics (15 atoms, 48 k-points, 1 k-point for the optics, 32 empty bands): 28 s on 16 vCPUs (Intel Xeon).", "Together these used 27 vCPU-minutes."]}}